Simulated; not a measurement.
{"formula": "Sc2Mg3Ru", "space_group": "P4/mmm", "property": "optical response and colour of a metal", "method": {"name": "r²SCAN", "program": "dft", "known_error": "In our tests on 21 metals, its reflectance near 633 nm missed the measured one by 4 percentage points in the median, but by 19 to 28 in copper, TiN and AuAl₂, and in an earlier test by 38 in VN."}, "notes": ["The spectrum is that of independent particles, without local fields or spin–orbit coupling. The free electrons' damping isn't calculated, but taken as 0.1 eV. The transitions between bands are smeared by 0.1 eV, and their lifetimes, which would smooth peaks and dips, are left out.", "A reflectance is a flat surface's at normal incidence, and the colour is that of its mirror reflection in daylight. They and ε are means over polarisations. The film is free-standing and has that mean ε, and the sunlight is AM1.5G. The sphere is far smaller than the wavelength, and a value for a range is a mean over photon energy.", "The lowest plasmon is taken as the first energy at which ε₁ rises through zero with an ε₂ under 2, or under 5 if that zero is sharp. The strongest peak of energy loss can lie far higher. Over 8 eV ε₁ often grazes zero, so the plasmon can be many eV wide, and another zero could have counted. Its energy hasn't been tested against measurement."], "structure": {"cell": {"a": 3.235, "c": 12.012}, "sites": [["Sc", "2g", 0, 0, 0.373], ["Mg", "1a", 0, 0, 0], ["Mg", "2h", 0.5, 0.5, 0.1755], ["Ru", "1d", 0.5, 0.5, 0.5]], "relaxed_in": "r²SCAN", "starting_structure": "a calculated one, made by putting other elements into a structure from the Materials Project or the Crystallography Open Database and relaxing it with the learned potential PET-OMat"}, "values": {"unscreened_plasma_energy_of_free_electrons_eV": 4.83, "least_unscreened_plasma_energy_over_polarisations_eV": 4.63, "polarisation_of_plasmon_and_onset": "along c", "lowest_plasmon_eV": 11.96, "interband_onset_eV": null, "reflectance_percent": {"450 nm": 58, "550 nm": 65, "633 nm": 68, "650 nm": 69}, "permittivity_at_633_nm": {"ε1": -13, "ε2": 21}, "interband_ε2": {"0.5 eV": 51, "0.75 eV": 44, "1 eV": 36, "1.25 eV": 44, "1.5 eV": 33, "2 eV": 20, "3 eV": 11, "5 eV": 4.4}, "plasmonic_quality_−ε1/ε2_at_633_nm": 0.6, "colour_CIELAB": {"L*": 85, "a*": 0, "b*": 5, "C*": 5}, "sunlight_absorbed_by_an_opaque_piece_percent": 33, "daylight_through_a_10_nm_film_percent": 23, "width_of_hyperbolic_range_eV": 0.0, "absorption_of_a_small_sphere_in_water_um2_per_um3": {"400 to 700 nm": 17, "700 to 1350 nm": 3.7}, "mean_interband_ε2_from_800_to_2500_nm": 40}, "ground_state": {"method": "r²SCAN", "program": "dft", "energy_above_hull_meV_per_atom": 0, "magnetic_order": "none"}, "notes_on_the_results": {"notes": ["The free electrons' plasma energy is 4.83 eV (4.6 across c and 5.2 along c). The plasmon is given for light polarised along c, where the crystal conducts best. With the transitions between bands, the lowest plasmon lies at 11.96 eV, where that polarisation's ε₁ rises through zero and ε₂, with the free electrons' part, is 0.40.", "Up to 8 eV, the mean ε₂ of the transitions between bands has local peaks of 62 at 0.4 eV, 45 at 1.3 eV and 10 at 4.2 eV. For light polarised along c, the ε₂ of the transitions between bands is already over 1 at 0.3 eV, the lowest energy that is looked at, so no onset is given. A clear window, in which it stays under 1 just above the plasmon, is looked for only where the plasmon lies under 5 eV.", "At 633 nm, depending on the polarisation, it reflects 68% across c and 70% along c, a contrast of 2 points.", "Between 0.5 and 5 eV, a small sphere of it in water absorbs with its most prominent peak at 3.68 eV, where its cross-section for each volume is 58 μm² per μm³ and ε is −3.1 + 4.4i for the polarisation that absorbs most. By 5 eV that cross-section has risen further, to 104. The sphere's plasmon needs ε₁ near −3.5 and a small ε₂.", "From 0.93 eV to 1.33 eV, ε₁ is negative for one polarisation and positive for another. But to count as hyperbolic it has to be larger in size than ε₂ in both, and no such range is 0.05 eV wide. Within that stretch it comes nearest at 1.03 eV, where ε is 4.8 + 37i across c and −14 + 43i along c."]}, "run_times": {"this_property": ["r²SCAN single point with independent-particle optics (6 atoms, 484 k-points, 52 empty bands): 5.9 min on 4 vCPUs (AMD EPYC)."]}}